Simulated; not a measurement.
{"formula": "RaGa2Br8", "space_group": "C2/m", "property": "electric field gradients and quadrupole couplings", "method": {"name": "r²SCAN+rVV10", "program": "dft", "known_error": "In our tests on 74 crystals, 83 quadrupole couplings of various elements lay typically 10% from the measured ones, and within 25% four times in five, though small ones can be far off."}, "notes": ["The gradients are for atoms at rest. Vzz is the tensor's principal value of largest size. A coupling is the size of eQVzz/h, for the isotope's tabulated quadrupole moment Q (Stone, IAEA, INDC(NDS)-0833, 2021). A site's number counts its element's sites in the structure's order.", "We haven't compared a gradient at Ra with measurement, so the known error doesn't cover it.", "The values leave out spin–orbit coupling.", "The remaining notes are on the crystal's structure and ground state.", "Nearly all the compounds of Ra from which the hull is built are copies of like elements' compounds, so a missing competing phase is likelier than usual.", "The gap of a halide in r²SCAN+rVV10 is typically 25 to 35% too narrow, by our tests."], "caution": "The crystal's structure or ground state is in some doubt; see the notes after the results.", "structure": {"cell": {"a": 13.42, "b": 7.266, "c": 8.239, "beta": 109.62}, "sites": [["Ra", "2a", 0, 0, 0], ["Ga", "4i", 0.2019, 0, 0.6895], ["Br", "4i", 0.1804, 0, 0.3953], ["Br", "4i", 0.3852, 0, 0.8267], ["Br", "8j", 0.122, 0.2538, 0.7684]], "relaxed_in": "r²SCAN+rVV10", "starting_structure": "a guess, made by putting other elements into another crystal's structure, with its cell estimated from like compounds, by learned potentials and a fit to DFT's volumes"}, "values": {"sites": {"Ra": {"Vzz_1e21_V_per_m2": -20.8, "asymmetry": 0.12}, "Ga": {"Vzz_1e21_V_per_m2": -1.63, "asymmetry": 0.68, "isotope": "69Ga", "quadrupole_coupling_size_MHz": 6.72, "highest_NQR_line_MHz": 3.61}, "Br1": {"Vzz_1e21_V_per_m2": 38.9, "asymmetry": 0.02, "Vzz_axis": "towards a neighbouring Ga", "isotope": "79Br", "quadrupole_coupling_size_MHz": 291, "highest_NQR_line_MHz": 145}, "Br2": {"Vzz_1e21_V_per_m2": 38.1, "asymmetry": 0.3, "Vzz_axis": "towards a neighbouring Ga", "isotope": "79Br", "quadrupole_coupling_size_MHz": 285, "highest_NQR_line_MHz": 144}, "Br3": {"Vzz_1e21_V_per_m2": 36.3, "asymmetry": 0.17, "Vzz_axis": "towards a neighbouring Ga", "isotope": "79Br", "quadrupole_coupling_size_MHz": 271, "highest_NQR_line_MHz": 136}}}, "ground_state": {"method": "r²SCAN+rVV10", "program": "dft", "energy_above_hull_meV_per_atom": 0, "magnetic_order": "none"}, "notes_on_the_results": {"notes": ["By Löwdin's projections, Br1's p orbital along the axis of Vzz holds 1.55 electrons, and the two across it 1.89 each on average; Br2's p orbital along the axis of Vzz holds 1.55 electrons, and the two across it 1.89 each on average; Br3's p orbital along the axis of Vzz holds 1.55 electrons, and the two across it 1.88 each on average. These counts move charge from anions to cations, so they compare only between sites with like neighbours, and to about 0.03 electron. In our tests such counts followed large changes of a gradient, but not always those of about 10%.", "The remaining notes are on the crystal's structure and ground state.", "The crystal's relaxation moved far from the starting structure."]}, "run_times": {"this_property": ["r²SCAN+rVV10 single point with electric field gradients (11 atoms, 100 k-points): 16 s on 16 vCPUs (Intel Xeon).", "r²SCAN+rVV10 single point (11 atoms, 100 k-points): 11 s on 16 vCPUs (AMD EPYC).", "Together these used 7.2 vCPU-minutes."]}}